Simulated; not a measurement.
{"property": "binding energies and charge levels of a defect pair", "host": "SiGe, ordered as zinc blende (the real alloy is random)", "formula": "SiGe", "space_group": "F-43m", "defect": "As on a site of Si next to C on a site of Si", "symbol": "As_Si–C_Si", "method": "The defects' values and the gaps are calculated by DFT, and not measured. The main ones are the hybrid HSE06's, with r²SCAN's beside them where those were obtained. The program is the DFT code, a plane-wave PAW code, at 420 eV, with one mean-value k-point in each supercell. In every functional the cell is held at r²SCAN's lattice, and the host's sites and the distances between them are r²SCAN's. At each charge r²SCAN relaxed many starts in the small cell (sites, bonds made or broken, spins and random moves), and the best of those in the main cell. HSE06 then relaxed the best few at the charges that might be stable, with further starts where a carrier might settle on one atom. In the main cell the lowest states' energies add r²SCAN's change from that k-point to a 2×2×2 mesh. Charged cells have Kumagai and Oba's correction (Phys. Rev. B 89, 195205), by our own code, with the static permittivity. Band edges are the perfect crystal's in the same functional, a hybrid's from a coarse mesh plus r²SCAN's change to a fine one, and they aren't shifted to the measured gap. As a check of the size, r²SCAN's lowest structures were relaxed again in the large cell. There is no spin–orbit coupling, dispersion term or vibrational energy. Each run's spin is collinear and fixed. Open shells with no net spin were tried only on dangling bonds in a covalent crystal, or where some moments had turned over by themselves. Holes on separate anions were mostly tried only with parallel spins, so their net spin is undecided.", "known_error": "Against 60 measured levels of pairs, most of them in Si and none a deep one in an oxide, this method's HSE06 missed by 0.09 eV on average and by at most 0.42, so close levels or spins may be in the wrong order, and 14 of the 60 came out metastable or at or beyond a band's edge. Against 18 measured binding energies HSE06 missed by 0.21 eV on average and by at most 0.74, nearly always binding too strongly. Other functionals' values weren't checked against measurements. Levels in wide-gap oxides and nitrides are probably less sure, since they move with the share of exact exchange. The large cell moved about 95% of r²SCAN's levels and bindings by 0.09 eV or less, though it tends to move a layered host's further. Searching 61 defects again, with three times the random moves, found a lower state in HSE06 for 5 of them, by 0.2 to 0.5 eV, and at 7 of 183 stable charges.", "definitions": "The two parts are nearest neighbours of their kinds of site, and an interstitial lies beside its partner or on an atom beside it. A binding energy is the separate parts' energy less the pair's, so it's positive where they attract. At a fixed charge the parts share it in the cheapest way that their counted states allow, which may leave a hole (h⁺) or an electron (e⁻) to the crystal. At a given Fermi level each has its own stable charge, and electrons come and go at that level. A neutral defect is the lowest of its neutral state and its charged ones with their carriers given to the crystal, at the band's edge or self-trapped. Each charge has the lowest sites, shape and spin that were found for it, so a level may join states on unlike sites. Levels are thermodynamic. Stable charges, structures and unlabelled values are HSE06's. A level at or just beyond an edge is of a localised state, and may lie inside the real gap, above all where HSE06's is too narrow. Another functional's values are for the same charges, from its own valence band, and may lie outside its own gap. They're left out where no such state was obtained in it, or its lowest isn't counted. A state isn't counted if a carrier has over 30% of its weight spread on the far half of the atoms, so shallow, hydrogen-like levels are missing, and such a donor or acceptor shows as charged across the gap. Nor is one in which the host breaks down at an extreme charge, by joining its anions with more holes than the parts bring or by further atoms leaving their sites, though most that have a milder charge's shape do count, as do most pairs with v_O at +2. Such states weren't searched in full. A state's energy is its cell's less the perfect cell's, with its electrons exchanged at the valence band's top and no reservoir for its atoms. Its nearest atoms are in Å from its middle. An atom's moment is the spin in its share of the cell, which can be a neighbour's dangling bond's. A small v is a vacancy.", "notes_with_values_in_HSE06_unless_they_name_another_method": ["Some of these results are doubtful; see the notes after them."], "band_gap_eV": {"HSE06": 1.1, "r2SCAN": 0.77}, "binding_energies": {"at_fixed_charge": [{"reaction": "As_Si(+1) + C_Si(0) → As_Si–C_Si(+1)", "binding_eV": {"HSE06": 0.04, "r2SCAN": 0.05, "r2SCAN_in_the_large_cell": 0.04}}], "by_fermi_level_in_HSE06": [{"fermi_level": "the valence band's top", "reaction": "As_Si(+1) + C_Si(0) → As_Si–C_Si(+1)", "binding_eV": {"HSE06": 0.04}}, {"fermi_level": "mid-gap", "reaction": "As_Si(+1) + C_Si(0) → As_Si–C_Si(+1)", "binding_eV": {"HSE06": 0.04}}, {"fermi_level": "the conduction band's bottom", "reaction": "As_Si(+1) + C_Si(0) → As_Si–C_Si(+1)", "binding_eV": {"HSE06": 0.04}}], "between_neutral_defects_in_HSE06": {"binding_eV": {"HSE06": 0.05}, "with_their_carriers_in_the_crystal": ["As_Si(+1)"]}, "further_apart_in_r2SCAN": {"charge": 1, "about": "Some pairings beyond nearest neighbours, on the nearest pair's kinds of site, each relaxed once at its spin, with no search. A negative energy means that it's bound more strongly.", "pairings": [{"sites_apart_Å": 5.55, "energy_above_the_nearest_pair_eV": {"r2SCAN": 0.03}}]}}, "stable_charges_in_HSE06": [1], "charge_transition_levels": [], "levels_at_or_just_beyond_an_edge_in_HSE06": [{"transition": "(+1/0)", "above_valence_band_eV": {"HSE06": 1.09, "r2SCAN": 0.8, "r2SCAN_in_the_large_cell": 0.76}, "below_conduction_band_in_HSE06_eV": 0.0}], "parts_alone": {"As_Si": {"stable_charges_in_HSE06": [1], "charge_transition_levels": []}, "C_Si": {"stable_charges_in_HSE06": [0], "charge_transition_levels": []}}, "states": [{"method": "HSE06, with r²SCAN's change to the finer mesh in its energy", "charge": 1, "stable_for_fermi_levels_eV": [0.0, 1.09], "net_spin_μB": 0, "structure": "One C lies on a 4-fold site of Si, with 4 Ge at 2.07 to 2.10 Å. One As lies on a 4-fold site of Si, with 4 Ge at 2.47 to 2.54 Å. Those two atoms are 3.84 Å apart.", "energy_eV": {"HSE06": -3833.556}, "of_which_Kumagai_Oba_correction_eV": 0.089, "nearest_atoms": ["C -1.36 1.36 0.00", "As 1.36 -1.36 0.00", "Ge -0.20 0.20 1.27", "Ge -2.57 0.15 -1.20", "Ge -0.15 2.57 -1.20", "Ge -2.57 2.57 1.22", "Ge -0.01 -2.84 -1.43", "Ge 2.84 0.01 -1.43", "Ge 2.82 -2.82 1.43"]}, {"method": "HSE06, with r²SCAN's change to the finer mesh in its energy", "charge": 0, "stable_for_fermi_levels_eV": null, "net_spin_μB": 1, "structure": "One As lies on a 4-fold site of Si, with 4 Ge at 2.47 to 2.55 Å. One C lies on a 4-fold site of Si, with 4 Ge at 2.06 to 2.09 Å. Those two atoms are 3.90 Å apart. Its largest moments, in μB, are 0.11 on Ge and 0.10 on Ge.", "energy_eV": {"HSE06": -3832.464}, "of_which_Kumagai_Oba_correction_eV": 0}, {"method": "HSE06, with r²SCAN's change to the finer mesh in its energy", "charge": -1, "stable_for_fermi_levels_eV": null, "net_spin_μB": 0, "structure": "One As lies on a 4-fold site of Si, with 4 Ge at 2.47 to 2.55 Å. One C lies on a 4-fold site of Si, with 4 Ge at 2.05 to 2.08 Å. Those two atoms are 3.95 Å apart.", "energy_eV": {"HSE06": -3831.171}, "of_which_Kumagai_Oba_correction_eV": 0.066}], "search": {"charges_tried": [-3, -2, -1, 0, 1, 2, 3], "r2SCAN_relaxations_in_the_small_cell": 278, "r2SCAN_relaxations_in_the_main_cell": 25, "HSE06_relaxations": 4}, "host_crystal": {"lattice": "relaxed in r²SCAN", "primitive_cell_Å": ["2.7725 -2.7725 0.0000", "-2.7725 0.0000 -2.7724", "2.7725 2.7725 0.0000"], "atoms_Å": ["Ge 2.7725 2.7725 0.0000", "Si 1.3863 -1.3863 -1.3862"], "static_permittivity_in_r2SCAN_xx_yy_zz": [13.0, 13.0, 13.0], "supercells": {"small": {"atoms": 64, "nearest_image_Å": 11.1}, "main": {"atoms": 216, "nearest_image_Å": 16.6, "matrix": [[3, 6, 3], [3, 0, 3], [3, 0, -3]], "k_point": [0.23, -0.23, -0.25]}, "large": {"atoms": 512, "nearest_image_Å": 22.2}}}, "notes_on_the_results": {"notes_with_values_in_HSE06_unless_they_name_another_method": ["As_Si–C_Si(+1) is metastable: in r²SCAN the same atoms are 0.63 eV lower as another defect, which isn't counted and wasn't itself searched. There: One Ge lies 0.35 Å from a 4-fold site of Si, with 1 C at 2.13 Å and 3 Ge at 2.49 to 2.50 Å. One As lies on a 4-fold site of Si, with 4 Ge at 2.47 to 2.49 Å. One C lies on a 4-fold site of Ge, with 3 Si at 2.00 to 2.01 Å and 1 Ge at 2.13 Å.", "C_Si(0) is metastable: in r²SCAN the same atoms are 0.65 eV lower as another defect, which isn't counted and wasn't itself searched. There: One Ge lies 0.33 Å from a 4-fold site of Si, with 1 C at 2.15 Å and 3 Ge at 2.49 Å. One C lies on a 4-fold site of Ge, with 3 Si at 2.00 Å and 1 Ge at 2.15 Å. Those two atoms are 2.15 Å apart."]}, "run_times": ["search of many r²SCAN relaxations, four at a time, in the small cell, 10 runs (64 atoms): 447 to 1,342 s each on 16 vCPUs (AMD EPYC).", "r²SCAN relaxation, in the main cell, 27 runs: 5 to 9 s each on one H100.", "HSE06 band edges, in the primitive cell (2 atoms): 12 s on 32 vCPUs (AMD EPYC).", "r²SCAN band edges, in the primitive cell, 2 runs (2 atoms): 7 to 19 s each on 32 vCPUs (AMD EPYC).", "HSE06 relaxation, in the main cell, 5 runs: 10 to 26 s each on one H100.", "r²SCAN single point, in the main cell on 2×2×2 k-points, 11 runs: 7 to 14 s each on one H100.", "r²SCAN single point, in the main cell, 4 runs: 4 to 6 s each on one H100.", "r²SCAN relaxation, in the large cell, 4 runs: 13 to 28 s each on one H100."]}